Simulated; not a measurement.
{"formula": "TlPt3O4", "space_group": "Fm-3m", "property": "spin–orbit splittings at the band edges", "method": {"name": "r²SCAN with spin–orbit coupling", "program": "dft", "known_error": "In our tests on 11 semiconductors with no atom heavier than tellurium, r²SCAN's split-off energies were typically 5% under the measured ones (in Carrier and Wei, arXiv:cond-mat/0403409), while its gaps are usually too narrow, and its spin splittings have had only one test against measurement (Sakano et al., arXiv:1205.3005)."}, "notes": ["The bands, and so the gap, were made self-consistent with spin–orbit coupling, with no atom moved.", "The crystal has an inversion, which with time reversal keeps every level twofold, so no band's spins are split.", "The remaining notes are on the crystal's structure and ground state.", "In our tests on compounds of Rh, Ir, Pd, Pt or Au with oxygen or a halogen, the gap in r²SCAN was typically 30 to 50% narrower than HSE06's, which may itself be too wide.", "With spin–orbit coupling a gap in r²SCAN is usually too narrow, so it needn't be nearer the real one than the gap without."], "structure": {"cell": {"a": 9.686}, "sites": [["Tl", "4a", 0, 0, 0], ["Tl", "4b", 0.5, 0.5, 0.5], ["Pt", "24d", 0, 0.25, 0.25], ["O", "32f", 0.1426, 0.1426, 0.1426]], "relaxed_in": "r²SCAN", "starting_structure": "a calculated one from the Materials Project"}, "values": {"r²SCAN_gap_without_the_coupling_eV": 1.7, "r²SCAN_gap_with_the_coupling_eV": 0.95, "valence_top_at": "Γ", "conduction_bottom_at": "Γ", "valence_spin_splitting_meV": 0, "valence_spin_splitting_coefficient_α_eV_Å": 0, "conduction_spin_splitting_meV": 0, "conduction_spin_splitting_coefficient_α_eV_Å": 0}, "ground_state": {"method": "r²SCAN", "program": "dft", "energy_above_hull_meV_per_atom": 0, "magnetic_order": "none"}, "notes_on_the_results": {"notes": ["Without the coupling, neither edge is a threefold level that lies clear of the other bands, so no split-off energy is given."]}, "run_times": {"this_property": ["r²SCAN+SOC single point with band energies (16 atoms, 4×4×4 k-mesh, with a search for the band edges over many further k-points): 12 s on 16 vCPUs (Intel Xeon)."]}}